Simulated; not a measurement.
{"material": "amorphous Sc₀.₇La₀.₃O₁.₅ on monolayer WS₂", "family": "amorphous insulators on monolayer channels", "design": {"channel": "WS2", "host": "Sc", "guest": "La", "share": 0.3, "nitrogen": 0}, "what": "one periodic stack of amorphous Sc₀.₇La₀.₃O₁.₅ and monolayer WS₂, with two interfaces", "formula": "La13Sc31W12H8O70S24", "method": "A stack is periodic, with one perfect trigonal prismatic sheet of 12 formula units between the two faces of a film of the insulator. The film was melted and quenched alone by the learned potential PET-MAD, with every mass set to 25 u, and four hydrogens on each face, which extra anions balance (two H₂O in an oxide). Restraints kept it within 21 Å, the anions apart, and each hydrogen on an anion near its face. That potential, with D3's dispersion, laid the sheet on the film and set the stack's height. Then r²SCAN+rVV10 relaxed its atoms for up to about eight steps at Γ, and r²SCAN at one other k-point lined up the sheet and the film's middle by the potentials at their atoms. The insulator's edges are medians over 6 cells of the glass alone, which PET-MAD quenched and r²SCAN relaxed. They are from PBE0 with 1/ε∞ of exact exchange, in one snapshot of PET-MAD's zero-point and 300 K vibrations. The sheet is cut from the 2H crystal, as r²SCAN+rVV10 relaxes that. Its edges are the free sheet's in HSE06, each moved as spin–orbit coupling moves r²SCAN's. The code is our DFT code, but for the crystal, the spin–orbit shifts and the glass's ε∞, which are VASP's.", "check_against_measurements": {"summary": "This method failed its check, against 20 barriers for holes by photoemission on MoS₂ and WS₂ of one or more layers. A change of insulator was 1.31 eV off (root mean square), where 0.5 was allowed and predicting no change gives 1.28. The values were 1.0 eV off, and the worst, one each of TiO₂ and ZnO, 2.5 eV. Three changes of channel on silica were 0.95 eV off, against 0.57. Six conduction edges by internal photoemission were from 0.4 eV too low to 1.4 eV too high. These figures are from before hydrogen was tethered to the anions in the melt. The channel's gap, which the barrier for electrons subtracts, is unchecked, as are the density, the permittivity and the bonds.", "properties": {}}, "caveats": ["The barriers rest on the dipoles of the film's faces, which the potential and the assumed amount of hydrogen set, and the standard errors leave that out. The potential feels no long-range field, and nothing keeps a film unpolarised. So a stack's barriers are for the film's middle, between faces whose own can differ by 2 eV. An insulator that is grown on a sheet may meet it quite differently, and its screening of the sheet's gap isn't included.", "A stack has a gap if r²SCAN gives it over 0.3 eV at its one k-point. The others are averaged in, and the mean is unsound if they are the majority.", "By our own rule, a cell is partly crystallised if its cations' strongest Bragg peak is over half a perfect crystal's. Glassy ones have 0.15 to 0.4 of it, and some lie between.", "The hybrid's gaps of these glasses can miss those of real films by about 2 eV either way. Silica's is 9.9 eV against a measured 8.9 (Afanas'ev and Stesmans, 2000).", "The quick quench leaves defects in some films, such as molecules of water, or silicon with under four anions."], "this_stack": {"electron_barrier_ev": 2.835, "hole_barrier_ev": 0.814, "r2scan_gap_at_one_k_point_ev": 1.748}, "mean_of_all_stacks": {"electron_barrier_ev": 3.158, "hole_barrier_ev": 0.491, "percent_with_a_gap": 100.0}, "partly_crystallised": false, "strongest_bragg_peak_of_the_cations": 0.219, "closest_pair_across_without_hydrogen": {"atoms": "S–O", "angstrom": 2.67}, "hydrogens_on_no_anion": 0, "oxygens_with_two_or_more_hydrogens": 0, "quench_ps": 14.4, "structure_from_learned_potential": {"lattice_angstrom": [[10.97, 0.0, 0.0], [-5.485, 9.5, 0.0], [0.0, 0.0, 23.915]], "sites_fractional": [["W", 0.1603, 0.6598, 0.0621], ["S", 0.8261, 0.328, 0.9954], ["S", 0.8233, 0.3254, 0.1242], ["W", 0.3252, 0.9931, 0.061], ["S", 0.9945, 0.66, 0.997], ["S", 0.9918, 0.6593, 0.1274], ["W", 0.1571, 0.1581, 0.0607], ["S", 0.8252, 0.8267, 0.9963], ["S", 0.8254, 0.8283, 0.1267], ["W", 0.3259, 0.4939, 0.0618], ["S", 0.9916, 0.1601, 0.9951], ["S", 0.991, 0.1613, 0.1248], ["W", 0.4923, 0.8279, 0.0616], ["S", 0.1617, 0.4945, 0.9966], ["S", 0.1591, 0.4928, 0.127], ["W", 0.4931, 0.3269, 0.061], ["S", 0.1577, 0.9913, 0.9958], ["S", 0.1585, 0.9934, 0.1265], ["W", 0.659, 0.6605, 0.0618], ["S", 0.3243, 0.3257, 0.9971], ["S", 0.325, 0.3251, 0.1256], ["W", 0.824, 0.9934, 0.0607], ["S", 0.4925, 0.6612, 0.9966], ["S", 0.4923, 0.6606, 0.1273], ["W", 0.6571, 0.1581, 0.0599], ["S", 0.3246, 0.8256, 0.9962], ["S", 0.3261, 0.8283, 0.127], ["W", 0.8251, 0.4944, 0.0612], ["S", 0.4905, 0.1596, 0.9951], ["S", 0.4932, 0.1609, 0.1256], ["W", 0.9918, 0.8265, 0.0617], ["S", 0.6589, 0.4945, 0.9957], ["S", 0.6586, 0.4936, 0.1267], ["W", 0.9937, 0.3281, 0.0603], ["S", 0.6576, 0.9918, 0.9949], ["S", 0.6592, 0.9946, 0.1264], ["Sc", 0.0102, 0.4941, 0.7365], ["O", 0.9604, 0.3578, 0.8018], ["O", 0.845, 0.0269, 0.335], ["Sc", 0.8215, 0.4667, 0.6398], ["Sc", 0.3443, 0.3314, 0.5258], ["Sc", 0.8821, 0.1401, 0.8133], ["La", 0.3097, 0.5835, 0.2982], ["O", 0.294, 0.7338, 0.3763], ["Sc", 0.9023, 0.7087, 0.4026], ["Sc", 0.919, 0.763, 0.5275], ["O", 0.1993, 0.5112, 0.7424], ["Sc", 0.5527, 0.5148, 0.7417], ["O", 0.5557, 0.7195, 0.2821], ["O", 0.0943, 0.2003, 0.8152], ["O", 0.2274, 0.4252, 0.5764], ["O", 0.803, 0.341, 0.7085], ["Sc", 0.4772, 0.9754, 0.6543], ["O", 0.1587, 0.1497, 0.3453], ["Sc", 0.4453, 0.299, 0.6452], ["O", 0.7476, 0.7052, 0.7489], ["O", 0.7242, 0.3031, 0.4638], ["Sc", 0.6938, 0.432, 0.5198], ["O", 0.9809, 0.6468, 0.6773], ["O", 0.0488, 0.4477, 0.4644], ["Sc", 0.0425, 0.4155, 0.5574], ["O", 0.0808, 0.8608, 0.5818], ["O", 0.8058, 0.8337, 0.6226], ["Sc", 0.9175, 0.2091, 0.2831], ["O", 0.3904, 0.2831, 0.7336], ["Sc", 0.3046, 0.8898, 0.3111], ["O", 0.6179, 0.8382, 0.3973], ["O", 0.1141, 0.6212, 0.5492], ["Sc", 0.9458, 0.7534, 0.7386], ["O", 0.9759, 0.5797, 0.3808], ["O", 0.3374, 0.4793, 0.4761], ["O", 0.2995, 0.6793, 0.6469], ["Sc", 0.5827, 0.1874, 0.2915], ["O", 0.8857, 0.1782, 0.4386], ["O", 0.2211, 0.1612, 0.4668], ["O", 0.5157, 0.9855, 0.7364], ["O", 0.3753, 0.4497, 0.3573], ["O", 0.5159, 0.3652, 0.4667], ["O", 0.4928, 0.6277, 0.7902], ["O", 0.1272, 0.8781, 0.3354], ["O", 0.5092, 0.9817, 0.3388], ["La", 0.9854, 0.6108, 0.2822], ["La", 0.5541, 0.595, 0.4347], ["Sc", 0.2047, 0.0388, 0.3983], ["O", 0.8402, 0.0708, 0.7371], ["O", 0.0271, 0.4406, 0.6434], ["Sc", 0.1452, 0.7196, 0.621], ["Sc", 0.6463, 0.6161, 0.6158], ["La", 0.8587, 0.1912, 0.6588], ["Sc", 0.6575, 0.6036, 0.2885], ["O", 0.4606, 0.5356, 0.6665], ["O", 0.0785, 0.8037, 0.463], ["La", 0.374, 0.6778, 0.5552], ["Sc", 0.8862, 0.3641, 0.4014], ["O", 0.7052, 0.606, 0.3661], ["O", 0.8686, 0.742, 0.2772], ["La", 0.1516, 0.3135, 0.417], ["O", 0.9516, 0.9121, 0.396], ["Sc", 0.5487, 0.2425, 0.4137], ["O", 0.9574, 0.3968, 0.2408], ["O", 0.1247, 0.5475, 0.8852], ["O", 0.5624, 0.3897, 0.2746], ["O", 0.623, 0.4384, 0.8128], ["O", 0.7986, 0.3398, 0.5703], ["O", 0.5211, 0.1725, 0.6569], ["O", 0.2163, 0.7196, 0.2632], ["O", 0.7862, 0.6124, 0.4711], ["O", 0.645, 0.9721, 0.628], ["O", 0.6444, 0.9785, 0.496], ["Sc", 0.9834, 0.9543, 0.3115], ["Sc", 0.7772, 0.1792, 0.5089], ["Sc", 0.4715, 0.8949, 0.4228], ["O", 0.08, 0.9642, 0.7178], ["O", 0.4404, 0.4787, 0.8834], ["La", 0.2286, 0.4619, 0.8324], ["Sc", 0.3599, 0.297, 0.3064], ["O", 0.8647, 0.9048, 0.504], ["Sc", 0.2428, 0.4738, 0.6659], ["La", 0.0476, 0.031, 0.6235], ["O", 0.7118, 0.114, 0.2643], ["O", 0.7085, 0.2941, 0.3544], ["Sc", 0.8171, 0.973, 0.4279], ["La", 0.9119, 0.4914, 0.8673], ["O", 0.5924, 0.6982, 0.548], ["Sc", 0.7284, 0.9062, 0.5613], ["O", 0.4125, 0.0457, 0.4401], ["O", 0.715, 0.1848, 0.8425], ["O", 0.8047, 0.5919, 0.5791], ["O", 0.9893, 0.0826, 0.2457], ["La", 0.2832, 0.9856, 0.5237], ["Sc", 0.1724, 0.166, 0.7464], ["La", 0.6616, 0.6965, 0.8626], ["O", 0.1234, 0.24, 0.6797], ["O", 0.9852, 0.6281, 0.7863], ["O", 0.913, 0.1639, 0.5654], ["Sc", 0.1466, 0.6603, 0.4463], ["O", 0.2699, 0.3766, 0.2502], ["O", 0.3863, 0.0483, 0.2495], ["O", 0.5289, 0.4148, 0.5726], ["O", 0.3347, 0.7873, 0.4828], ["O", 0.4052, 0.1641, 0.349], ["O", 0.3362, 0.8918, 0.5946], ["O", 0.0258, 0.3577, 0.3438], ["O", 0.8695, 0.6936, 0.8821], ["La", 0.6331, 0.8527, 0.7414], ["Sc", 0.6453, 0.9239, 0.311], ["La", 0.5929, 0.2224, 0.7563], ["O", 0.285, 0.1724, 0.5875], ["O", 0.6518, 0.4653, 0.6756], ["O", 0.7326, 0.9197, 0.8319], ["H", 0.0353, 0.0984, 0.2101], ["H", 0.2653, 0.3589, 0.2105], ["H", 0.9203, 0.376, 0.2031], ["H", 0.3814, 0.0231, 0.2107], ["H", 0.4207, 0.4278, 0.9181], ["H", 0.6491, 0.1082, 0.8656], ["H", 0.9477, 0.7741, 0.8992], ["H", 0.5455, 0.4087, 0.8393]]}, "structure_after_r2scan": {"lattice_angstrom": [[10.97, 0.0, 0.0], [-5.485, 9.5, 0.0], [0.0, 0.0, 23.915]], "sites_fractional": [["W", 0.2005, 0.6632, 0.0591], ["S", 0.867, 0.3301, 0.9924], ["S", 0.8665, 0.3292, 0.1216], ["W", 0.3662, 0.9968, 0.0592], ["S", 0.0356, 0.6646, 0.9931], ["S", 0.0323, 0.6628, 0.1246], ["W", 0.1986, 0.1621, 0.0593], ["S", 0.866, 0.8313, 0.9936], ["S", 0.8671, 0.8322, 0.1249], ["W", 0.3669, 0.4974, 0.0605], ["S", 0.0341, 0.1638, 0.9924], ["S", 0.0332, 0.1658, 0.1231], ["W", 0.5339, 0.8311, 0.0597], ["S", 0.2044, 0.4992, 0.9933], ["S", 0.1987, 0.497, 0.1253], ["W", 0.5347, 0.33, 0.0599], ["S", 0.1995, 0.9963, 0.9935], ["S", 0.1983, 0.9957, 0.1249], ["W", 0.7007, 0.6642, 0.0596], ["S", 0.3662, 0.3288, 0.996], ["S", 0.3666, 0.3283, 0.1253], ["W", 0.8662, 0.998, 0.0587], ["S", 0.5333, 0.6641, 0.9944], ["S", 0.5346, 0.6647, 0.1257], ["W", 0.6987, 0.1619, 0.0579], ["S", 0.367, 0.8304, 0.9936], ["S", 0.3667, 0.8304, 0.1251], ["W", 0.8668, 0.4981, 0.0579], ["S", 0.5318, 0.1634, 0.993], ["S", 0.5354, 0.1633, 0.1246], ["W", 0.0326, 0.8298, 0.059], ["S", 0.6979, 0.4965, 0.9933], ["S", 0.702, 0.4977, 0.125], ["W", 0.0363, 0.3325, 0.0574], ["S", 0.6987, 0.9954, 0.9927], ["S", 0.7006, 0.9983, 0.1249], ["Sc", 0.0038, 0.4745, 0.7342], ["O", 0.9599, 0.3428, 0.7997], ["O", 0.8288, 0.0333, 0.3327], ["Sc", 0.8009, 0.4595, 0.6445], ["Sc", 0.3266, 0.3321, 0.5273], ["Sc", 0.8841, 0.1265, 0.8003], ["La", 0.2934, 0.5969, 0.2999], ["O", 0.2719, 0.7439, 0.3744], ["Sc", 0.8867, 0.7272, 0.4145], ["Sc", 0.8849, 0.7531, 0.5379], ["O", 0.1976, 0.5018, 0.7446], ["Sc", 0.5489, 0.4993, 0.7433], ["O", 0.5365, 0.7342, 0.2792], ["O", 0.0928, 0.1882, 0.8136], ["O", 0.2179, 0.4285, 0.5802], ["O", 0.7828, 0.333, 0.7137], ["Sc", 0.4351, 0.9252, 0.6598], ["O", 0.1522, 0.1717, 0.3421], ["Sc", 0.418, 0.2666, 0.6473], ["O", 0.7507, 0.6865, 0.7495], ["O", 0.7016, 0.2928, 0.4668], ["Sc", 0.6732, 0.4206, 0.5224], ["O", 0.9663, 0.6298, 0.6799], ["O", 0.0295, 0.4544, 0.4673], ["Sc", 0.027, 0.4134, 0.5656], ["O", 0.0577, 0.8631, 0.5861], ["O", 0.795, 0.8182, 0.6086], ["Sc", 0.9026, 0.2253, 0.2852], ["O", 0.3997, 0.269, 0.7422], ["Sc", 0.2954, 0.9082, 0.3078], ["O", 0.597, 0.8481, 0.3936], ["O", 0.0923, 0.613, 0.5605], ["Sc", 0.9505, 0.7412, 0.7435], ["O", 0.9551, 0.5944, 0.3854], ["O", 0.3191, 0.4812, 0.4777], ["O", 0.2832, 0.6976, 0.6561], ["Sc", 0.5734, 0.2073, 0.293], ["O", 0.8747, 0.1797, 0.4396], ["O", 0.2034, 0.1695, 0.4656], ["O", 0.5378, 0.9789, 0.7352], ["O", 0.3674, 0.4699, 0.3574], ["O", 0.4981, 0.365, 0.4692], ["O", 0.5001, 0.6245, 0.7895], ["O", 0.1175, 0.8965, 0.3294], ["O", 0.495, 0.9974, 0.339], ["La", 0.9737, 0.6374, 0.2878], ["La", 0.5449, 0.6061, 0.4423], ["Sc", 0.1932, 0.0563, 0.3951], ["O", 0.8591, 0.0653, 0.719], ["O", 0.0107, 0.4012, 0.6508], ["Sc", 0.1276, 0.7358, 0.6238], ["Sc", 0.6158, 0.5977, 0.6144], ["La", 0.7757, 0.1585, 0.6534], ["Sc", 0.6454, 0.6271, 0.2926], ["O", 0.4655, 0.5615, 0.6734], ["O", 0.0545, 0.7989, 0.4706], ["La", 0.355, 0.6861, 0.5592], ["Sc", 0.87, 0.3759, 0.4047], ["O", 0.7035, 0.6467, 0.3702], ["O", 0.8524, 0.7609, 0.273], ["La", 0.1388, 0.3252, 0.4177], ["O", 0.958, 0.9365, 0.3938], ["Sc", 0.5298, 0.2429, 0.4158], ["O", 0.9364, 0.4171, 0.2455], ["O", 0.0919, 0.5025, 0.8947], ["O", 0.558, 0.4151, 0.2767], ["O", 0.6273, 0.4338, 0.8175], ["O", 0.788, 0.3274, 0.5745], ["O", 0.4992, 0.1417, 0.6597], ["O", 0.2058, 0.7368, 0.261], ["O", 0.7665, 0.5971, 0.4769], ["O", 0.5931, 0.9147, 0.6248], ["O", 0.6207, 0.9764, 0.495], ["Sc", 0.9728, 0.9697, 0.3083], ["Sc", 0.7636, 0.1723, 0.5077], ["Sc", 0.4487, 0.8977, 0.422], ["O", 0.0846, 0.9521, 0.7195], ["O", 0.4346, 0.4748, 0.8821], ["La", 0.2129, 0.4449, 0.8342], ["Sc", 0.3531, 0.318, 0.3071], ["O", 0.8081, 0.858, 0.4884], ["Sc", 0.2409, 0.4667, 0.6688], ["La", 0.0293, 0.0387, 0.6304], ["O", 0.6983, 0.1302, 0.2646], ["O", 0.6939, 0.3061, 0.3576], ["Sc", 0.8011, 0.9745, 0.4212], ["La", 0.8868, 0.4577, 0.8633], ["O", 0.5607, 0.6776, 0.5467], ["Sc", 0.7049, 0.8931, 0.5551], ["O", 0.3825, 0.0441, 0.4371], ["O", 0.7161, 0.1679, 0.8392], ["O", 0.7817, 0.5742, 0.5832], ["O", 0.9849, 0.1113, 0.2444], ["La", 0.2545, 0.9843, 0.5226], ["Sc", 0.1856, 0.1528, 0.7502], ["La", 0.6679, 0.6912, 0.8573], ["O", 0.1866, 0.2515, 0.6814], ["O", 0.9891, 0.6133, 0.7886], ["O", 0.8688, 0.1174, 0.5694], ["Sc", 0.1263, 0.6643, 0.4455], ["O", 0.2567, 0.3848, 0.2476], ["O", 0.3813, 0.0717, 0.2475], ["O", 0.5043, 0.3982, 0.5767], ["O", 0.3131, 0.7841, 0.4827], ["O", 0.397, 0.182, 0.3478], ["O", 0.3176, 0.8937, 0.5923], ["O", 0.0083, 0.3706, 0.3464], ["O", 0.8673, 0.6734, 0.8857], ["La", 0.6345, 0.8301, 0.7319], ["Sc", 0.6267, 0.9351, 0.3102], ["La", 0.5754, 0.2008, 0.7599], ["O", 0.2623, 0.1626, 0.5852], ["O", 0.6227, 0.4431, 0.6746], ["O", 0.7461, 0.9146, 0.8213], ["H", 0.0767, 0.1708, 0.2282], ["H", 0.2899, 0.4013, 0.2096], ["H", 0.8983, 0.3962, 0.2081], ["H", 0.3812, 0.0443, 0.2093], ["H", 0.4149, 0.4191, 0.9155], ["H", 0.6547, 0.081, 0.8585], ["H", 0.9608, 0.7522, 0.8907], ["H", 0.5461, 0.402, 0.8423]]}, "definitions": "The barrier for holes is the channel's valence edge less the insulator's, and that for electrons is the insulator's conduction edge less the channel's. By our own rule, the glass's valence edge passes over one filled level for every 20 anions, which in oxides usually puts it 0.2 to 0.7 eV under the highest, and with nitrogen can put it further. Its conduction edge passes over up to as many empty levels that are spread over fewer than ten atoms.", "run_times": ["r²SCAN and HSE06 on the channel in our DFT code, 2 runs (3 to 12 atoms): 22 to 28 s each on 16 vCPUs (AMD EPYC, Intel Xeon).", "melt, quench and vibrations of the glass with PET-MAD, 6 runs (100 atoms): 1,862 to 2,457 s each on 4 vCPUs (AMD EPYC).", "r²SCAN relaxation of the glass in our DFT code, 6 runs (100 atoms): 125 to 607 s each on 16 vCPUs (AMD EPYC, Intel Xeon).", "levels of the glass in our DFT code, once with HSE06 and twice with dielectric-dependent PBE0, 6 runs (100 atoms): 281 to 528 s each on 16 vCPUs (AMD EPYC).", "melt and quench of the film with PET-MAD, 16 runs (122 atoms): 1,379 to 2,052 s each on 4 vCPUs (AMD EPYC, Intel Xeon).", "relaxation of the sheet on the film with PET-MAD and D3, 16 runs (158 atoms): 393 to 631 s each on 4 vCPUs (AMD EPYC).", "r²SCAN+rVV10 relaxation of the stack in our DFT code, 16 runs (158 atoms): 63 to 123 s each on 16 vCPUs (AMD EPYC, Intel Xeon)."]}